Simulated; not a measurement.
{"title": "Diffusion of O through TaB₂, as an interstitial", "series": ["Light impurities in TaB₂, between the sites", "O in conducting borides, oxides and phosphides, between the sites"], "method": "Plane-wave PAW DFT in VASP 6.6.1, in a neutral periodic cell of the ideal crystal, of fixed size, with no spin–orbit coupling. The supercells have no spin, though PBEsol tested the guest's main structures for a moment. The learned potentials PET-OMat-S 1.0 and PET-MAD-S 1.6 proposed structures and shaped the optimiser's steps, and give none of the values. r²SCAN relaxed them with quicker settings: a coarse 2×2×2 k-mesh, a smearing of 0.2 eV, a cutoff of 400 eV, and softer PAW datasets, some with fewer semicore shells. Those also gave the guest's force constants, by central differences with the host held still. Its final energies are single points at 500 eV, with the recommended or harder datasets, on a 5×5×5 mesh in the coarse mesh's density (Harris's energy), extrapolated from a smearing of 0.1 eV to none. For those each structure was given any symmetry that it had within 0.1 Å, and stretched to those datasets' lattice, which was relaxed at 800 eV. r²SCAN+rVV10, PBEsol and RPBE gave single points at those structures on the coarse mesh, stretched to each one's own lattice (for r²SCAN+rVV10 only to first order, by the pressure), and take r²SCAN's correction for the mesh and its force constants. Each relaxed its own gases and elements.", "search": "Between them the potentials found 13 forms and tried 101 paths. r²SCAN's runs on those that could matter numbered 33 for single points, 3 for relaxations and 6 for searches for saddles. Each new saddle that converged was followed down to its ends. Twenty random cases were searched again, harder and from another seed but with the same potentials. They gave no path that was over 0.02 eV (1%) lower. The guest may push out a host atom that stays near, but the crystal has no other defect. In a real film, grain boundaries are often much faster than the lattice.", "definitions": "A migration barrier is the highest saddle of the lowest path found on which the guest can travel without end in those directions, over its lowest form. Directions are on the conventional cell's three axes. The diffusivity is a lone interstitial's, from harmonic transition-state theory for each hop found, summed over the crystal's network of them. It counts only the guest's own vibrations, and leaves out the host's, tunnelling, recrossing, expansion, melting and changes of phase. The theory fails where a barrier is under a few kT, and an error of 0.1 eV is 0.75 decades at 400 °C. The activation energy and D₀ are those of the tangent to ln D against 1/kT. The permeability is the interstitials' steady flux times a film's thickness, with 1 bar of each named gas on one side and no guest on the other. It assumes a dilute solution, surfaces in equilibrium with the gases, and that no compound of the guest forms, so under a reactive gas it's only a coefficient, to be scaled down to the guest's real activity. A relaxation volume is the defect's swelling of the crystal at a fixed shape: the rise in the cell's pressure times its volume, over the bulk modulus for an even scaling of the perfect crystal. A free crystal's can differ much where the crystal is anisotropic or its atoms shift under pressure, and a small one even in sign. The strain energy is roughly what the even swelling would release, and hasn't been taken off.", "known_errors": "The main method was set against measurements of B, C, N or O in compounds: 1 of its activation energies was off by 8% (0.17 eV too high). That had too few cases for a verdict. Any other quantity here is unchecked. In tests, a still finer mesh moved barriers by up to 0.04 eV (3%) in eight cases, harder datasets at 600 eV by up to 0.01 eV (1%) in six, and a self-consistent density by as much in five. The fine mesh's own correction can be 0.2 eV (about 10%), so the path that the coarse one chose may not be quite the lowest. The cell's size wasn't tested. Relaxation volumes come from the coarse mesh, and were up to 12% off for five interstitials, and probably about 20% for copper's vacancy, though one doubtful test gave 50%. A hop that seemed to lie well under the highest had only one single point, which can miss its top.", "doubts": ["Some of these results are doubtful; see the notes after them."], "host": {"name": "TaB₂", "structure": "AlB₂ type", "space_group": "P6/mmm (191)", "r²SCAN lattice constants, Å": [3.094, 3.093, 3.309], "r²SCAN bulk modulus, under a uniform stretch with no relaxation, GPa": 317, "supercell": "192 sites, about 12 Å or more from their images", "formation energy, eV per atom": {"r²SCAN": -0.67, "r²SCAN+rVV10": -0.68, "PBEsol": -0.71, "RPBE": -0.63}, "r²SCAN mean Bader charges, e": {"Ta": 1.48, "B": -0.74}}, "traps": "In r²SCAN, the B vacancy binds this guest by 0.54 eV. In r²SCAN, the Ta vacancy binds this guest by 0.92 eV. With vacancies in equilibrium, r²SCAN has at most about 10^-9 of the guests as interstitials at 400 °C. So a measured diffusivity would be that much lower, unless the guest moves faster with vacancies, which wasn't calculated. Such traps lower the effective diffusivity, but not the steady permeation by interstitials.", "values": {"migration barrier within the (0 0 1) plane, eV": {"static": {"r²SCAN": 0.91, "r²SCAN+rVV10": 0.9, "PBEsol": 0.83, "RPBE": 0.84}, "with zero-point energies": {"r²SCAN": 0.87, "r²SCAN+rVV10": 0.86, "PBEsol": 0.79, "RPBE": 0.79}}, "migration barrier in all three dimensions, eV": {"static": {"r²SCAN": 1.38, "r²SCAN+rVV10": 1.34, "PBEsol": 1.07, "RPBE": 1.24}, "with zero-point energies": {"r²SCAN": 1.33, "r²SCAN+rVV10": 1.29, "PBEsol": 1.03, "RPBE": 1.2}}, "agreement": "r²SCAN, r²SCAN+rVV10, PBEsol and RPBE put the lowest static barrier from 0.83 to 0.91 eV, a spread of 9% of r²SCAN's value.", "diffusivity in the fastest direction": {"direction, in r²SCAN at 400 °C": "within the (0 0 1) plane", "log₁₀ D, with D in m²/s": {"100 °C": {"r²SCAN": -19.0, "r²SCAN+rVV10": -18.8, "PBEsol": -17.9, "RPBE": -18.0}, "400 °C": {"r²SCAN": -13.6, "r²SCAN+rVV10": -13.5, "PBEsol": -13.0, "RPBE": -13.0}, "800 °C": {"r²SCAN": -11.1, "r²SCAN+rVV10": -11.0, "PBEsol": -10.7, "RPBE": -10.7}}, "activation energy at 400 °C, eV": {"r²SCAN": 0.9, "r²SCAN+rVV10": 0.89, "PBEsol": 0.82, "RPBE": 0.83}, "log₁₀ D₀ at 400 °C, with D₀ in m²/s": {"r²SCAN": -6.9, "r²SCAN+rVV10": -6.9, "PBEsol": -6.9, "RPBE": -6.9}}, "diffusivity in the slowest direction": {"direction, in r²SCAN at 400 °C": "along [0 0 1]", "log₁₀ D, with D in m²/s": {"100 °C": {"r²SCAN": -24.6, "r²SCAN+rVV10": -24.0, "PBEsol": -20.5, "RPBE": -22.7}, "400 °C": {"r²SCAN": -16.4, "r²SCAN+rVV10": -16.1, "PBEsol": -14.1, "RPBE": -15.3}, "800 °C": {"r²SCAN": -12.5, "r²SCAN+rVV10": -12.4, "PBEsol": -11.1, "RPBE": -11.9}}, "activation energy at 400 °C, eV": {"r²SCAN": 1.37, "r²SCAN+rVV10": 1.33, "PBEsol": 1.06, "RPBE": 1.23}, "log₁₀ D₀ at 400 °C, with D₀ in m²/s": {"r²SCAN": -6.1, "r²SCAN+rVV10": -6.1, "PBEsol": -6.2, "RPBE": -6.1}}, "log₁₀ of the permeability in the fastest direction, in atoms m⁻¹ s⁻¹": {"under O₂": {"100 °C": {"r²SCAN": -15.7, "r²SCAN+rVV10": -14.4, "PBEsol": -16.9, "RPBE": -19.9}, "400 °C": {"r²SCAN": -1.0, "r²SCAN+rVV10": -0.3, "PBEsol": -1.6, "RPBE": -3.3}, "800 °C": {"r²SCAN": 5.9, "r²SCAN+rVV10": 6.3, "PBEsol": 5.5, "RPBE": 4.4}}, "under H₂O and H₂": {"100 °C": {"r²SCAN": -44.0, "r²SCAN+rVV10": -42.7, "PBEsol": -47.2, "RPBE": -46.7}, "400 °C": {"r²SCAN": -15.5, "r²SCAN+rVV10": -14.8, "PBEsol": -17.3, "RPBE": -17.0}, "800 °C": {"r²SCAN": -2.2, "r²SCAN+rVV10": -1.7, "PBEsol": -3.3, "RPBE": -3.1}}}}, "the lowest form, in r²SCAN": {"form": "The guest lies 1.12 Å from the nearest site, which is one of B.", "guest's nearest atoms' distances, Å": {"B": [1.43, 1.43]}, "guest's Bader charge, e": -1.68, "guest's Bader volume, Å³": 8.1, "quanta of the guest's vibrations, meV": [72, 85, 105], "relaxation volume, Å³": 13.0, "strain energy of the fixed cell, eV": 0.1, "atoms around the guest (x y z from it, Å)": "B 1.02 -0.59 -0.81; B -1.02 0.59 -0.81; Ta -0.86 -1.49 1.20; Ta 0.86 1.49 1.20; B -2.38 -0.41 -0.71; B 2.38 0.41 -0.71; B -0.83 2.27 -0.71; B 0.83 -2.27 -0.71; B 0.77 -0.45 2.62; B -0.77 0.45 2.62; Ta -0.78 -1.35 -2.46; Ta 0.78 1.35 -2.46; Ta -2.37 1.37 1.02; Ta 2.37 -1.37 1.02; B -0.75 -3.08 -0.68; B -2.29 -2.19 -0.68; B 2.29 2.19 -0.68; B 0.75 3.08 -0.68"}, "the highest saddle for travel within the (0 0 1) plane, in r²SCAN": {"on a hop in which": "the guest moves 1.0 Å", "form": "The guest lies 1.07 Å from the nearest site, which is one of B.", "guest's nearest atoms' distances, Å": {"B": [1.43, 1.84]}, "guest's Bader charge, e": -1.53, "guest's Bader volume, Å³": 8.0, "quanta of the guest's vibrations across the path, meV": [82, 100], "relaxation volume, Å³": 12.5, "strain energy of the fixed cell, eV": 0.09, "atoms around the guest (x y z from it, Å)": "B 0.00 -0.58 1.30; B 0.00 1.44 1.14; Ta -1.74 0.56 -0.90; Ta 1.74 0.56 -0.90; B -1.58 -1.41 1.15; B 1.58 -1.41 1.15; Ta 0.00 -2.31 -0.72; B 0.00 -0.42 -2.42; B 0.00 1.36 -2.35; B 1.52 2.21 0.98; B -1.52 2.21 0.98; B -1.54 -1.32 -2.33; B 1.54 -1.32 -2.33; Ta -1.54 0.45 2.74; Ta 1.54 0.45 2.74; Ta 0.00 3.13 -0.71; B -3.05 -0.44 0.97; B 3.05 -0.44 0.97; B -3.07 1.33 0.97; B 3.07 1.33 0.97"}, "the highest saddle for travel in all three dimensions, in r²SCAN": {"on a hop in which": "the guest moves 1.03 Å", "form": "The guest lies 1.65 Å from the nearest site, which is one of B.", "guest's nearest atoms' distances, Å": {"B": [1.84, 1.84], "Ta": [2.02, 2.02, 2.02]}, "guest's Bader charge, e": -1.3, "guest's Bader volume, Å³": 7.5, "quanta of the guest's vibrations across the path, meV": [84, 84], "relaxation volume, Å³": 10.8, "strain energy of the fixed cell, eV": 0.07, "atoms around the guest (x y z from it, Å)": "B 0.00 0.00 -1.84; B 0.00 0.00 1.84; Ta -1.75 1.01 0.00; Ta 0.00 -2.02 0.00; Ta 1.75 1.01 0.00; B -1.57 -0.91 -1.72; B 0.00 1.82 -1.72; B 1.57 -0.91 -1.72; B -1.57 -0.91 1.72; B 0.00 1.82 1.72; B 1.57 -0.91 1.72"}, "path": {"about": "These hops can be repeated without end, with any steps between forms that differ by under 0.35 Å, which are taken to have no barrier and aren't listed. Energies here are r²SCAN's with the quicker settings, which can be 0.1 eV or more off, over form A, which is the lowest. A form with no energy wasn't fully relaxed in DFT, and its shape may be a learned potential's.", "forms": {"A": {"energy, eV": 0.0, "form": "The guest lies 1.12 Å from the nearest site, which is one of B.", "guest's nearest atoms' distances, Å": {"B": [1.43, 1.43]}}, "B": {"energy, eV": 0.41, "form": "The guest lies 1.14 Å from the nearest site, which is one of B.", "guest's nearest atoms' distances, Å": {"B": [1.43]}}}, "hops": [{"from": "A", "to": "B", "in which": "the guest moves 1.0 Å", "top, eV": 0.92}, {"from": "B", "to": "A", "in which": "the guest moves 1.0 Å", "top, eV": 0.92}]}, "notes_on_the_results": {"doubts": ["In r²SCAN, vacancies of all its elements, in the crystal's own proportions, cost only -1.06 eV each. So the real crystal is probably full of them, and the ideal one may describe it poorly."]}, "run_times": ["a perfect crystal, relaxed in r²SCAN in VASP, 4 runs (1 to 12 atoms): 60 to 417 s each on 32 vCPUs (AMD EPYC, Intel Xeon).", "a perfect crystal, relaxed in PBEsol in VASP, 3 runs (1 to 12 atoms): 65 to 209 s each on 32 vCPUs (AMD EPYC, Intel Xeon).", "a perfect crystal, relaxed in RPBE in VASP, 3 runs (1 to 12 atoms): 53 to 324 s each on 32 vCPUs (AMD EPYC).", "a perfect crystal, relaxed in r²SCAN+rVV10 in VASP, 3 runs (1 to 12 atoms): 73 to 400 s each on 32 vCPUs (AMD EPYC, Intel Xeon).", "a reference gas, relaxed in r²SCAN in VASP, with its vibrations, 3 runs (2 to 3 atoms): 197 to 478 s each on 16 vCPUs (AMD EPYC).", "a reference gas, relaxed in PBEsol in VASP, with its vibrations, 3 runs (2 to 3 atoms): 195 to 297 s each on 16 vCPUs (AMD EPYC, Intel Xeon).", "a reference gas, relaxed in RPBE in VASP, with its vibrations, 3 runs (2 to 3 atoms): 90 to 297 s each on 16 vCPUs (AMD EPYC, Intel Xeon).", "a reference gas, relaxed in r²SCAN+rVV10 in VASP, with its vibrations, 3 runs (2 to 3 atoms): 550 to 1,077 s each on 16 vCPUs (AMD EPYC).", "single points in r²SCAN and r²SCAN+rVV10 in VASP, with Bader charges by critic2, and r²SCAN's levels on the fine mesh, 4 runs (192 to 193 atoms): 3,025 to 7,428 s each on 32 vCPUs (AMD EPYC, Intel Xeon).", "a PBEsol single point in VASP, on the coarse mesh, 4 runs (192 to 193 atoms): 839 to 1,003 s each on 16 vCPUs (AMD EPYC).", "a RPBE single point in VASP, on the coarse mesh, 4 runs (192 to 193 atoms): 907 to 1,444 s each on 16 vCPUs (AMD EPYC).", "a search for forms and paths with the learned potential PET-OMat-S 1.0, which only proposes structures (193 atoms): 2,693 s on 8 vCPUs (AMD EPYC).", "a search for forms and paths with the learned potential PET-MAD-S 1.6, which only proposes structures (193 atoms): 2,915 s on 8 vCPUs (AMD EPYC).", "the choice of the next runs, with any further paths from the learned potential PET-OMat-S 1.0, 11 runs: 1 to 51 s each on 4 vCPUs (AMD EPYC, Intel Xeon).", "a r²SCAN single point in VASP, to screen a proposed structure, 33 runs (193 atoms): 697 to 1,948 s each on 16 vCPUs (AMD EPYC, Intel Xeon).", "a r²SCAN relaxation in VASP, with the guest's force constants, 3 runs (193 atoms): 2,763 to 3,140 s each on 32 vCPUs (AMD EPYC, Intel Xeon).", "a r²SCAN search for a saddle in VASP, with the guest's force constants and a descent to its ends, 5 runs (193 atoms): 2,146 to 16,727 s each on 32 vCPUs (AMD EPYC).", "a r²SCAN search for a saddle in VASP, from an elastic band, with the guest's force constants and a descent to its ends (193 atoms): 14,486 s on 32 vCPUs (Intel Xeon).", "PBEsol single points in VASP, with and without spin, 2 runs (193 atoms): 2,159 to 2,852 s each on 16 vCPUs (AMD EPYC, Intel Xeon)."]}